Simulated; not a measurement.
{"property": "core-level binding energies and their shifts (XPS)", "surface": "fluorinated wurtzite ZnO(10-10), with 11.9 F per nm²", "species": "XeF2 (xenon difluoride), after a reaction on the surface. It is split into FXe (bonded to the surface's O) and F (bonded to the surface's Zn). Within the adsorbate 1 Xe–F bond opened. Within the slab 1 Zn–O bond opened and 2 Zn–O bonds formed.", "structure_from": "r²SCAN+rVV10 in our DFT code relaxed it, after a search with a learned potential. That search was for the whole adsorbate and met this product on the way, so other products may lie lower, and the barrier to it wasn't calculated. In that functional it lies at -1.33 eV from the clean slab and the free adsorbate.", "series": ["Core levels of the products of the adsorption of fluorinating gases on fluorinated wurtzite ZnO(10-10), with 11.9 F per nm², changing the gas", "Core levels of the products of the adsorption of XeF2 on fluorinated crystalline oxides, changing the oxide", "Core levels of the products of the adsorption of XeF2 on wurtzite ZnO(10-10), changing how the surface is ended"], "slab": "The slab was cut from the bulk crystal, with 4 bilayers, of which the lowest 2 are held. Some of the top layer's O were each exchanged for two F, at places that were sought with the learned potential PET-MAD and ranked in r²SCAN+rVV10. That layer is an oxyfluoride, with about a quarter of the F below the surface. Its back has the same ending, which is held too. Here its cell has 34 F, 64 Zn, 48 O and Xe in all, on 1.34 nm², which makes 0.75 of the added species per nm². The clean face is metastable, as a rearranged form of a slab of 144 atoms lies about 1.6 eV lower in r²SCAN+rVV10.", "definition": "A binding energy is the energy that takes one electron out of that atom's core shell, with the other electrons relaxed and the nuclei held, as in the main line of an X-ray photoelectron spectrum (XPS). It counts from the clean face's vacuum level, with the substrate's own lines held where they are on the clean face, as spectra are aligned in practice. A measured spectrum counts from the sample's Fermi level, and so lies several eV lower, so it's the distances between the lines here, the substrate's included, that compare with one. A shift is this line less the other, so that a positive one is a higher binding energy. Its initial-state part is the change in the depth of the shell's Kohn–Sham level without a hole, and its final-state part is the rest, which is negative where the hole is better screened. Satellites, multiplets and vibrations are left out.", "method": "Plane-wave PAW DFT in VASP 6.6.1, in r²SCAN, HSE06 and PBEsol, all on that one structure, with a cutoff of 450 eV, real-space projectors, Gaussian smearing of 0.05 eV, the Γ point, and the Coulomb kernel cut off across the vacuum. The PAW files are F, Zn, O and Xe_GW. Each energy is the difference of two self-consistent total energies, with and without the hole (ΔSCF). The hole is spherical and has no spin, and the rest of the core is frozen. The runs have no spin. The electron leaves the slab. Our own classical correction turns the thin slab, with a hole in every cell, into a thick solid with one hole. It treats the hole as a charge in a layered dielectric (after Komsa and Pasquarello, Phys. Rev. Lett. 110, 095505, 2013), whose permittivity is the slab's own answer to a field in r²SCAN. With a hole the bands' fillings are held, with few or no empty bands, so VASP's warnings of too few bands and of their order are expected. The energy is minimised until a step gains under 3 meV, or for at most 16 steps (twice, if those still gain over 30), in PBEsol from the ground state's orbitals, and then in each other functional from the last one's. That aims at the state which grows out of the ground state, though where the hole pulls an empty level down, electrons can drift into it. Charges are Bader's, from critic2, and count the hole's own. They're only a rough guide to a shift, since a hole makes its atom's basin swell, and the border between two atoms of one element moves easily. So a species' gain of Bader electrons overstates what the hole draws from the slab, most of all where its atom is bonded to the surface. A bond here is a distance within about 0.4 Å of the sum of two covalent radii.", "scale": "The calculation gives only differences, so each functional is made to match one measured line of each element, which no shift depends on: Xe 3d5/2 at 676.7 eV in Xe gas (as given by Schippers et al., 2014); F 1s at 694.31 eV in HF gas (as given by Beach, 1985); Zn 2p3/2 at 1021.8 eV from the Fermi level in zinc (as given by the X-Ray Data Booklet), with HSE06 made to match r²SCAN on ZnMe2 gas instead; O 1s at 539.9 eV in H2O gas (as given by Ozaki et al., 2016). ", "known_errors": "Our lab check was on OH, water and small molecules on oxides, half of them on TiO₂. r²SCAN missed 14 measured shifts between two lines of one element in one sample by 0.30 eV on average, or 11% of their mean size (HSE06 by 0.31 eV and PBEsol by 0.29 eV), and by 1.1 at most, and had the right sign in 14 of the 14 of 0.2 eV or more. It missed 4 distances between lines of unlike elements by 0.34 eV on average, or 0.16% (HSE06 by 0.26 eV and PBEsol by 0.53 eV), and by 0.5 at most. That met our own marks. It had no case like this one, with such a species on this sort of substrate, so these values' errors may be larger. The scale of Zn is set in a metallic crystal, and carries over to other materials less well. On such scales r²SCAN's binding energies of gases were off from measurements by -0.1 to +0.1 eV for Sn, -1.2 to -0.3 eV for Ti, -1.1 to -0.3 eV for Cr, +0.3 to +0.4 eV for Fe and +0.2 to +0.9 eV for Co (at most 0.3%), and no other element was tested. A distance between such a line and another element's has that error too, and shifts between like compounds should be surer. On the molecules by which we chose the PAW files, r²SCAN's shifts differed on average from those of all-electron PySCF, whose whole core relaxes, by 0.04 eV for Xe (1%; 2 molecules; 0.05 eV in the final-state part alone), 0.03 eV for F (3%; 8 molecules; 0.01 eV in the final-state part alone), 0.14 eV for Zn (6%; 3 molecules; 0.29 eV in the final-state part alone) and 0.03 eV for O (2%; 8 molecules; 0.05 eV in the final-state part alone). In tests on a few insulators and semiconductors, a line moved by 0.03 eV on average and 0.16 at most with the holes twice as far apart, at the same coverage (21 holes, in PBEsol); by 0.03 eV on average and 0.10 at most with a thicker slab (9 holes, in PBEsol); by 0.01 eV on average and 0.08 at most with a finer k-mesh (15 holes, in PBEsol); by 0.03 eV on average and 0.13 at most with a cutoff of 600 eV and exact projectors (9 holes, in r²SCAN). Between our thin slabs of one compound, the distance of the substrate's own lines from each other varies by up to about 0.4 eV (0.7 in SrTiO₃). No shift of a surface species from a free molecule was checked against measurements, and such a one also has the error of the face's vacuum level. The lines are for this coverage, and include the field of the species in the other cells. In three PBEsol tests outside metals, a quarter of the coverage moved a line by 0.14 to 0.37 eV, or 14 to 27% of the species' change to the vacuum level. A line also depends on its structure: bonds 0.02 Å shorter moved one molecule's Hf 4f by 0.22 eV.", "substrate": {"about": "Its own lines are of a hole on one atom near the clean slab's middle, which is only 6 Å under its outermost atoms, moved by their initial-state shifts to the mean of that element's atoms there.", "binding_energy_eV": {"Zn 2p3/2": {"r²SCAN": 1027.9, "HSE06": 1028.14, "PBEsol": 1027.7}, "O 1s": {"r²SCAN": 537.17, "HSE06": 537.24, "PBEsol": 537.19}}, "standard_deviation_of_those_atoms'_levels_in_r²SCAN_eV": {"Zn": 0.08, "O": 0.09}, "electronic_permittivity_in_the_slab's_middle_in_r²SCAN": 4.2, "change_of_the_vacuum_level_from_the_clean_face's_in_r²SCAN_eV": -0.03}, "lines": [{"line": "Xe 3d5/2", "atom": "Xe1", "which_is": "Xe in FXe, bonded to F, and to O of the surface", "atoms_like_it_with_itself": 1, "bond_lengths_ang": {"F": [1.99], "surface O": [2.15]}, "height_over_the_clean_face's_outermost_heavy_atom_ang": 0.6, "rerun": "So r²SCAN and HSE06 were run again from r²SCAN's own ground state, which stops sooner, with less of that transfer, and those are the values here. Where a transfer is real, the first value may be the better one. PBEsol's correction for the images takes the new dipole too. At first r²SCAN gave 677.76 eV.", "doubt": "Its energy was slow to settle, probably as electrons drifted into a level that the hole pulls down. So every functional's value may include some or all of that transfer, and a measured line may be split, or lie higher. ", "binding_energy_eV": {"r²SCAN": 678.1, "HSE06": 678.57, "PBEsol": 677.77}, "shifts": [{"from": "free XeF2's Xe bonded to 2 F", "eV": {"r²SCAN": -1.51, "HSE06": -1.26, "PBEsol": -1.71}, "initial-state_part_in_r²SCAN_eV": 0.59, "final-state_part_in_r²SCAN_eV": -2.1}], "in_r²SCAN": {"bader_charge_without_and_with_the_hole_e": [1.11, 1.43], "species'_gain_of_bader_electrons_with_the_hole": 0.53, "correction_for_the_hole's_images_already_included_eV": 2.66}}, {"line": "F 1s", "atom": "F2", "which_is": "F, bonded to 2 Zn of the surface", "atoms_like_it_with_itself": 1, "bond_lengths_ang": {"surface Zn": [2.08, 2.08]}, "height_over_the_clean_face's_outermost_heavy_atom_ang": -2.7, "binding_energy_eV": {"r²SCAN": 690.76, "HSE06": 690.78, "PBEsol": 690.54}, "shifts": [{"from": "free XeF2's F bonded to Xe", "eV": {"r²SCAN": -0.59, "HSE06": -0.44, "PBEsol": -0.92}, "initial-state_part_in_r²SCAN_eV": 0.83, "final-state_part_in_r²SCAN_eV": -1.42}], "in_r²SCAN": {"bader_charge_without_and_with_the_hole_e": [-0.8, -0.07], "species'_gain_of_bader_electrons_with_the_hole": 0.19, "correction_for_the_hole's_images_already_included_eV": 2.47}}, {"line": "F 1s", "atom": "F3", "which_is": "F in FXe, bonded to Xe", "atoms_like_it_with_itself": 1, "bond_lengths_ang": {"Xe": [1.99]}, "height_over_the_clean_face's_outermost_heavy_atom_ang": 2.4, "doubt": "Its energy was slow to settle, probably as electrons drifted into a level that the hole pulls down. So every functional's value may include some or all of that transfer, and a measured line may be split, or lie higher. ", "binding_energy_eV": {"r²SCAN": 689.93, "HSE06": 690.12, "PBEsol": 689.94}, "shifts": [{"from": "free XeF2's F bonded to Xe", "eV": {"r²SCAN": -1.42, "HSE06": -1.1, "PBEsol": -1.52}, "initial-state_part_in_r²SCAN_eV": 0.67, "final-state_part_in_r²SCAN_eV": -2.09}], "in_r²SCAN": {"bader_charge_without_and_with_the_hole_e": [-0.57, 0.04], "species'_gain_of_bader_electrons_with_the_hole": 0.53, "correction_for_the_hole's_images_already_included_eV": 2.77}}, {"line": "Zn 2p3/2", "atom": "Zn4", "which_is": "surface Zn bonded to 2 F and 2 O, and to F of the species", "atoms_like_it_with_itself": 1, "bond_lengths_ang": {"F": [1.95, 1.97], "O": [2.12, 2.19], "species F": [2.08]}, "height_over_the_clean_face's_outermost_heavy_atom_ang": -1.3, "binding_energy_eV": {"r²SCAN": 1028.58, "HSE06": 1028.86, "PBEsol": 1028.25}, "shifts": [{"from": "the substrate's own line", "eV": {"r²SCAN": 0.68, "HSE06": 0.73, "PBEsol": 0.56}, "initial-state_part_in_r²SCAN_eV": -0.13, "final-state_part_in_r²SCAN_eV": 0.81}], "in_r²SCAN": {"bader_charge_without_and_with_the_hole_e": [1.42, 2.01], "correction_for_the_hole's_images_already_included_eV": 2.55}}, {"line": "Zn 2p3/2", "atom": "Zn5", "which_is": "surface Zn bonded to 2 O and 2 F, and to F of the species", "atoms_like_it_with_itself": 1, "bond_lengths_ang": {"O": [1.95, 1.96], "F": [2.0, 2.12], "species F": [2.08]}, "height_over_the_clean_face's_outermost_heavy_atom_ang": -2.7, "binding_energy_eV": {"r²SCAN": 1028.6, "HSE06": 1028.85, "PBEsol": 1028.28}, "shifts": [{"from": "the substrate's own line", "eV": {"r²SCAN": 0.7, "HSE06": 0.72, "PBEsol": 0.58}, "initial-state_part_in_r²SCAN_eV": 0.26, "final-state_part_in_r²SCAN_eV": 0.44}], "in_r²SCAN": {"bader_charge_without_and_with_the_hole_e": [1.39, 1.99], "correction_for_the_hole's_images_already_included_eV": 2.48}}, {"line": "O 1s", "atom": "O6", "which_is": "surface O bonded to 3 Zn, and to Xe of the species", "atoms_like_it_with_itself": 1, "bond_lengths_ang": {"Zn": [1.95, 1.96, 2.25], "species Xe": [2.15]}, "height_over_the_clean_face's_outermost_heavy_atom_ang": -1.4, "binding_energy_eV": {"r²SCAN": 537.51, "HSE06": 537.56, "PBEsol": 537.54}, "shifts": [{"from": "the substrate's own line", "eV": {"r²SCAN": 0.33, "HSE06": 0.32, "PBEsol": 0.35}, "initial-state_part_in_r²SCAN_eV": 0.38, "final-state_part_in_r²SCAN_eV": -0.05}], "in_r²SCAN": {"bader_charge_without_and_with_the_hole_e": [-1.11, -0.75], "correction_for_the_hole's_images_already_included_eV": 2.66}}, {"line": "O 1s", "atom": "O7", "which_is": "surface O bonded to 4 Zn", "atoms_like_it_with_itself": 1, "bond_lengths_ang": {"Zn": [1.87, 1.92, 2.11, 2.19]}, "height_over_the_clean_face's_outermost_heavy_atom_ang": -1.7, "binding_energy_eV": {"r²SCAN": 537.09, "HSE06": 537.17, "PBEsol": 537.11}, "shifts": [{"from": "the substrate's own line", "eV": {"r²SCAN": -0.09, "HSE06": -0.07, "PBEsol": -0.08}, "initial-state_part_in_r²SCAN_eV": -0.21, "final-state_part_in_r²SCAN_eV": 0.12}], "in_r²SCAN": {"bader_charge_without_and_with_the_hole_e": [-1.23, -0.78], "correction_for_the_hole's_images_already_included_eV": 2.5}}, {"line": "Zn 2p3/2", "atom": "Zn8", "which_is": "surface Zn bonded to 2 F and 3 O", "atoms_like_it_with_itself": 1, "bond_lengths_ang": {"F": [1.96, 1.96], "O": [2.11, 2.12, 2.25]}, "height_over_the_clean_face's_outermost_heavy_atom_ang": -1.3, "binding_energy_eV": {"r²SCAN": 1028.43, "HSE06": 1028.69, "PBEsol": 1028.13}, "shifts": [{"from": "the substrate's own line", "eV": {"r²SCAN": 0.53, "HSE06": 0.55, "PBEsol": 0.43}, "initial-state_part_in_r²SCAN_eV": -0.17, "final-state_part_in_r²SCAN_eV": 0.7}], "in_r²SCAN": {"bader_charge_without_and_with_the_hole_e": [1.41, 1.99], "correction_for_the_hole's_images_already_included_eV": 2.57}}], "agreement_of_the_functionals": {"shifts_whose_sign_they_agree_on": 7, "shifts_whose_sign_they_disagree_on": 0, "other_shifts_within_0.1_eV_of_zero_in_one_or_more": 1, "their_mean_span": "0.23 eV, or 31% of the shifts' mean size"}, "clean_face's_top_atoms'_binding_energies_in_r²SCAN_eV": ["F bonded to 2 Zn, 0.0 Å deep: 690.70", "Zn bonded to 2 O and 2 F, 1.2 Å deep: 1028.17", "O bonded to 3 Zn, 1.8 Å deep: 536.53", "F bonded to 3 Zn, 1.9 Å deep: 691.98", "Zn bonded to 3 F and O, 1.4 Å deep: 1028.73", "Zn bonded to 3 O and F, 2.6 Å deep: 1027.94", "O bonded to 4 Zn, 2.6 Å deep: 536.99", "F bonded to 2 Zn, 0.6 Å deep: 691.15"], "structure": {"about": "In Å, with z along the outward normal. The atoms with lines are numbered, and the rest of the species and the slab's nearest atoms follow.", "cell_ang": [[12.903, 0.0, 0.0], [0.0, 10.392, 0.0], [0.0, 0.0, 26.0]], "atoms": ["Xe1 0.00 0.00 0.00", "F2 -0.11 -1.73 -3.25", "F3 -0.20 -0.66 1.86", "Zn4 0.43 -3.23 -1.91", "Zn5 -1.15 0.07 -3.25", "O6 0.20 0.74 -2.01", "O7 0.30 -5.38 -2.30", "Zn8 0.46 -7.43 -1.83", "Zn -1.27 -5.26 -3.31", "Zn 1.90 -5.14 -3.34", "F 1.81 -2.56 -0.70", "O -1.40 -0.34 -5.15", "Zn 1.74 0.45 -3.19", "F -1.37 -7.50 -1.10", "F 1.99 -7.58 -0.63", "F -1.37 -2.98 -1.17", "F -2.89 -0.57 -2.51", "F -1.68 2.10 -3.53", "O 2.12 -3.22 -3.20", "O 1.96 -7.98 -3.21", "Zn -1.37 -2.31 -5.16", "F -2.02 -3.43 -3.61", "Zn 1.81 -2.35 -4.91", "O 1.82 -0.35 -4.96", "Zn 3.45 -7.68 -1.91", "Zn 3.37 -2.54 -1.90", "O 0.26 -2.95 -6.03", "Zn 0.27 0.19 -6.05", "O 1.85 -5.63 -5.19", "F 3.59 -5.70 -2.43", "F -3.02 -5.72 -2.51", "O -1.37 -5.65 -5.20"]}, "run_times": ["the ground state of a slab in VASP, in PBEsol and then r²SCAN and then HSE06, with its answer to a field (147 atoms): 4,335 s on 16 vCPUs (AMD EPYC).", "a core hole of a slab in VASP, in PBEsol and then r²SCAN and then HSE06, 8 runs (147 atoms): 2,835 to 5,412 s each on 16 vCPUs (AMD EPYC, Intel Xeon).", "a core hole of a slab in VASP, in r²SCAN and then HSE06 (147 atoms): 5,557 s on 16 vCPUs (AMD EPYC)."]}